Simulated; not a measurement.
{"material": "amorphous SiO₂/largely crystalline HfO₂ with an oxide layer of Ho", "family": "dipole layers between amorphous silica and largely crystalline hafnia", "design": {"dopant": "Ho", "codopant": null, "share": 50}, "added_cations_1e14_per_cm2": {"Ho": 7.26}, "method": "Learned potentials made this structure. NEP89 quenched the two films, and PET-MAD relaxed them, and then, with every mass set to 25 u, melted the middle of the stack at 5000 K, held it at 3200 K for 4.5 ps, cooled it to 1400 K in 9 ps and then to 100 K, and relaxed it. r²SCAN in our DFT code at 500 eV (PAW, Γ point, dipole correction) then relaxed it for up to 12 steps, towards 0.12 eV/Å. Atoms tagged 0 stayed where the potentials put them, and those tagged 2 moved as one body. The undoped stacks' and crystalline oxides' values were calculated beforehand in our DFT code, with the same PAW files. A threshold shift is the vacuum step of a blank, which is the same stack with a layer of HfO₂, less this stack's. The learned potential is poor for open 4f shells, so it melted Y in place of Ho, and only the DFT relaxation tells the two apart. There Ho is trivalent, with its 4f electrons held in the core, so their levels are left out of the gap.", "check_against_measurements": "This method missed its check: for six elements, differences between mean shifts were 0.32 V off, where 0.25 was allowed and predicting no change gives 0.44. That supports a large change's direction, and not its size. The other quantities are unchecked. No measured shift was compared for Ho.", "limits": "There is no silicon channel, gate metal or fixed charge, and the layer was put at the interface by hand. The potentials have no explicit long-range electrostatics. PET-MAD's energies favour large dipoles more than r²SCAN's do, so it probably exaggerates differences between layers. The slab's free faces can set its gap. The melt's height is fixed by an assumed volume for each oxide, which the added thickness mostly repeats.", "note": "This is one small glass. Its step scatters from glass to glass by 0.6 to 1.2 V, depending on the layer, so only the mean of many is a prediction. A state's shares are as our DFT code divides it among the atoms, and another division would give other shares.", "caution": "Some of these results are doubtful; see the notes after them.", "zero_of_the_shifts": "The blank only adds HfO₂ to HfO₂, which should shift nothing, yet its vacuum step lies 0.26 ± 0.05 V from that of the stack with no layer, for an unknown cause. So the zero of these shifts is unsure by about that much, and those from the blank were mostly more negative than the measured ones.", "threshold_shift_of_all_cells_V": {"mean": -0.288, "standard_error": 0.065, "cells": 128, "mean_from_the_stack_with_no_layer": -0.023}, "r2SCAN": {"vacuum_step_hafnia_less_silica_eV": -0.524, "slab_gap_eV": 4.112, "highest_filled_state_shares": {"O": 0.94, "Si": 0.01, "Hf": 0.04, "Ho": 0.02}, "lowest_empty_state_shares": {"O": 0.66, "Si": 0.14, "Hf": 0.07, "Ho": 0.12}, "threshold_shift_V": -0.898, "largest_force_left_eV_per_angstrom": 0.099, "dopants": {"Ho": {"effective_coordination_number": 5.09, "oxygen_bond_angstrom": 2.241, "share_of_its_oxygens_on_Si": 0.45, "share_of_its_oxygens_on_Hf": 0.52}}, "Si_O_Si_bridges": 42, "oxygens_on_one_Si": 12, "O_O_bonds": 0}, "structure_from_the_learned_potentials": {"cell_angstrom": [10.5, 10.5, 29.0], "elements": "O O Si O O O O O O Si Si O Si Si Si O O O Si O O O Si O O O Si Si O O Si O O O Si O Si O O Si O O O O O Si O Si O Si Si O O Si Si Si O O O O O Si O O O O Si Si O O O O Hf Hf O Hf O O Hf O Hf O O Hf Hf O Hf O Hf O O O O O O Hf O O O O O Hf O Hf O O Hf Hf O O Hf O O O O O O O O O Hf O O O O Hf O O Hf Hf Hf O O Hf O Hf Hf O O O O O Hf O Ho O O Ho Ho O O Ho O O O Ho O O Ho O Ho O Ho O", "tags": "10000100011111010100010000011110100100011101110110011100100100010010101011121212111122212122221111112211112121212221212212112212111122222222112211111111111111111111", "positions_angstrom": [[5.108, 4.165, 10.045], [2.27, 1.735, 8.308], [4.449, 5.534, 6.111], [8.019, 7.15, 5.118], [8.524, 3.012, 6.342], [9.458, 5.832, 9.934], [5.318, 6.712, 5.37], [0.569, 9.319, 8.558], [6.514, 10.289, 7.608], [2.862, 0.816, 9.537], [10.275, 9.288, 14.122], [5.959, 8.602, 9.761], [1.621, 0.574, 12.433], [3.981, 9.254, 13.411], [6.81, 8.898, 8.426], [8.218, 2.173, 13.298], [5.598, 1.404, 5.745], [8.382, 9.02, 9.082], [6.651, 0.181, 6.01], [6.735, 7.722, 7.316], [9.37, 0.597, 7.762], [4.788, 9.748, 14.816], [8.494, 4.187, 7.455], [1.124, 5.967, 8.234], [9.398, 8.479, 6.809], [2.342, 7.92, 7.087], [1.857, 1.486, 6.72], [9.653, 4.152, 10.022], [4.151, 1.578, 10.201], [3.655, 3.436, 12.059], [4.74, 2.883, 10.998], [7.057, 4.287, 8.156], [2.189, 4.699, 14.049], [2.818, 5.676, 6.017], [5.484, 4.293, 8.5], [1.218, 1.82, 13.342], [4.62, 2.615, 6.243], [8.17, 0.663, 5.573], [8.886, 5.684, 7.039], [6.232, 8.304, 11.368], [8.5, 0.25, 18.214], [5.984, 6.711, 11.665], [1.88, 10.378, 6.488], [3.918, 2.988, 14.624], [8.646, 3.397, 11.006], [0.675, 5.926, 9.794], [4.791, 5.529, 7.706], [3.637, 4.151, 13.534], [7.726, 8.665, 11.8], [1.972, 9.331, 7.722], [1.638, 6.504, 6.767], [4.801, 5.277, 13.559], [1.794, 0.654, 10.784], [6.204, 5.906, 13.058], [9.27, 1.555, 6.438], [6.573, 7.714, 5.696], [1.064, 7.166, 10.68], [0.367, 1.914, 6.161], [4.869, 4.063, 5.511], [6.164, 2.528, 11.715], [4.868, 2.918, 7.845], [9.285, 6.987, 6.157], [3.149, 9.836, 8.714], [6.848, 6.854, 14.219], [9.59, 3.572, 8.483], [6.321, 9.27, 5.224], [7.574, 3.182, 12.236], [9.541, 9.507, 8.065], [5.158, 9.122, 12.282], [3.066, 2.214, 5.923], [0.759, 4.352, 10.35], [0.346, 6.641, 5.765], [4.914, 4.194, 19.77], [8.444, 4.256, 19.72], [3.079, 7.991, 13.683], [3.14, 0.661, 22.345], [6.794, 8.377, 19.717], [8.389, 9.752, 21.866], [4.794, 9.41, 19.687], [6.638, 7.347, 23.879], [10.207, 1.639, 18.388], [7.285, 4.68, 12.846], [7.364, 7.591, 16.776], [6.816, 1.617, 18.427], [10.139, 5.908, 22.356], [3.135, 4.534, 23.83], [8.392, 3.244, 23.452], [4.84, 7.965, 18.201], [4.89, 8.495, 23.45], [1.527, 8.139, 18.152], [1.39, 7.024, 22.064], [4.888, 1.779, 22.059], [4.89, 7.026, 22.061], [3.137, 9.784, 23.813], [3.116, 8.296, 20.005], [8.427, 9.594, 19.813], [10.171, 0.395, 20.219], [4.396, 10.432, 17.97], [1.379, 0.202, 18.242], [6.54, 0.413, 20.072], [10.138, 7.346, 23.879], [3.139, 5.907, 22.356], [3.146, 0.363, 20.201], [1.442, 4.177, 19.743], [6.901, 0.817, 16.189], [10.187, 3.065, 19.888], [6.638, 5.911, 22.353], [3.094, 1.534, 18.474], [10.143, 2.094, 23.873], [3.234, 3.051, 19.872], [8.389, 8.498, 23.451], [8.236, 5.554, 18.119], [8.394, 4.503, 21.873], [1.393, 1.778, 22.054], [1.385, 9.75, 21.866], [8.438, 2.77, 18.19], [6.642, 9.79, 23.822], [9.954, 8.366, 19.619], [4.895, 9.751, 21.867], [10.144, 4.536, 23.83], [1.317, 9.39, 19.772], [3.139, 2.091, 23.879], [6.649, 5.633, 20.225], [1.565, 5.435, 18.222], [4.885, 4.5, 21.874], [4.889, 3.243, 23.454], [10.195, 1.883, 16.199], [6.64, 4.537, 23.824], [3.153, 6.776, 18.419], [6.498, 6.805, 18.473], [8.435, 1.814, 15.257], [3.192, 5.575, 20.224], [8.388, 7.027, 22.062], [10.141, 0.659, 22.346], [6.639, 2.097, 23.875], [1.39, 8.494, 23.45], [6.639, 0.661, 22.347], [3.142, 7.344, 23.882], [10.139, 9.788, 23.821], [8.391, 1.778, 22.059], [4.979, 2.438, 17.871], [6.639, 3.105, 19.867], [1.392, 3.243, 23.452], [1.39, 4.499, 21.871], [10.302, 6.69, 18.134], [0.93, 9.179, 15.229], [7.703, 3.553, 15.618], [2.629, 9.358, 16.548], [1.602, 2.668, 15.259], [10.224, 6.131, 15.97], [0.353, 9.966, 12.649], [9.779, 8.19, 11.407], [1.451, 2.776, 18.086], [4.93, 5.439, 18.199], [3.049, 0.03, 13.001], [8.178, 5.628, 15.725], [10.134, 5.562, 20.153], [8.892, 9.996, 14.632], [6.964, 8.942, 15.167], [2.925, 7.131, 16.384], [1.576, 6.759, 14.716], [2.814, 1.175, 16.303], [4.85, 1.442, 15.71], [10.058, 7.771, 13.531]]}, "structure_after_r2SCAN": {"cell_angstrom": [10.5, 10.5, 29.0], "elements": "O O Si O O O O O O Si Si O Si Si Si O O O Si O O O Si O O O Si Si O O Si O O O Si O Si O O Si O O O O O Si O Si O Si Si O O Si Si Si O O O O O Si O O O O Si Si O O O O Hf Hf O Hf O O Hf O Hf O O Hf Hf O Hf O Hf O O O O O O Hf O O O O O Hf O Hf O O Hf Hf O O Hf O O O O O O O O O Hf O O O O Hf O O Hf Hf Hf O O Hf O Hf Hf O O O O O Hf O Ho O O Ho Ho O O Ho O O O Ho O O Ho O Ho O Ho O", "tags": "10000100011111010100010000011110100100011101110110011100100100010010101011121212111122212122221111112211112121212221212212112212111122222222112211111111111111111111", "positions_angstrom": [[5.099, 4.113, 10.037], [2.27, 1.735, 8.308], [4.449, 5.534, 6.111], [8.019, 7.15, 5.118], [8.524, 3.012, 6.342], [9.606, 5.794, 10.015], [5.318, 6.712, 5.37], [0.569, 9.319, 8.558], [6.514, 10.289, 7.608], [2.892, 0.793, 9.503], [10.397, 8.995, 13.954], [5.964, 8.521, 9.719], [1.736, 0.41, 12.374], [4.071, 9.016, 13.215], [6.81, 8.898, 8.426], [8.284, 1.812, 13.047], [5.598, 1.404, 5.745], [8.38, 9.023, 9.064], [6.651, 0.181, 6.01], [6.735, 7.722, 7.316], [9.37, 0.597, 7.762], [4.842, 9.385, 14.663], [8.494, 4.187, 7.455], [1.124, 5.967, 8.234], [9.398, 8.479, 6.809], [2.342, 7.92, 7.087], [1.857, 1.486, 6.72], [9.771, 4.11, 10.011], [4.264, 1.452, 10.054], [3.777, 3.094, 12.007], [4.848, 2.724, 10.877], [7.057, 4.287, 8.156], [2.262, 4.39, 13.842], [2.818, 5.676, 6.017], [5.484, 4.293, 8.5], [1.337, 1.619, 13.309], [4.62, 2.615, 6.243], [8.17, 0.663, 5.573], [8.886, 5.684, 7.039], [6.356, 8.091, 11.261], [8.672, -0.307, 17.749], [6.111, 6.483, 11.453], [1.88, 10.378, 6.488], [4.092, 2.842, 14.579], [8.83, 3.283, 10.978], [0.831, 5.854, 9.814], [4.791, 5.529, 7.706], [3.743, 3.904, 13.422], [7.859, 8.423, 11.654], [1.972, 9.331, 7.722], [1.638, 6.504, 6.767], [4.84, 5.089, 13.305], [1.846, 0.628, 10.743], [6.27, 5.675, 12.853], [9.27, 1.555, 6.438], [6.573, 7.714, 5.696], [1.278, 7.065, 10.696], [0.367, 1.914, 6.161], [4.869, 4.063, 5.511], [6.318, 2.343, 11.449], [4.868, 2.918, 7.845], [9.285, 6.987, 6.157], [3.149, 9.836, 8.714], [6.92, 6.62, 13.996], [9.59, 3.572, 8.483], [6.321, 9.27, 5.224], [7.687, 2.943, 12.098], [9.541, 9.507, 8.065], [5.326, 8.903, 12.2], [3.066, 2.214, 5.923], [0.894, 4.26, 10.277], [0.346, 6.641, 5.765], [5.101, 3.626, 19.261], [8.628, 3.698, 19.231], [3.103, 7.791, 13.373], [3.345, 0.063, 21.861], [6.972, 7.804, 19.31], [8.595, 9.155, 21.382], [5.012, 8.853, 19.226], [6.843, 6.75, 23.396], [10.386, 1.076, 17.974], [7.346, 4.42, 12.751], [7.676, 7.199, 16.467], [6.971, 1.061, 18.024], [10.344, 5.311, 21.872], [3.341, 3.937, 23.346], [8.598, 2.646, 22.969], [5.065, 7.462, 17.688], [5.096, 7.898, 22.966], [1.721, 7.595, 17.687], [1.596, 6.427, 21.58], [5.093, 1.182, 21.576], [5.095, 6.429, 21.578], [3.342, 9.187, 23.329], [3.335, 7.734, 19.501], [8.622, 9.006, 19.336], [10.357, -0.195, 19.741], [4.679, 9.988, 17.559], [1.602, -0.331, 17.813], [6.751, -0.17, 19.634], [10.343, 6.749, 23.395], [3.345, 5.31, 21.872], [3.35, -0.224, 19.751], [1.627, 3.661, 19.268], [7.012, 0.461, 15.845], [10.371, 2.508, 19.429], [6.844, 5.313, 21.869], [3.286, 1.009, 18.101], [10.348, 1.496, 23.389], [3.403, 2.505, 19.477], [8.595, 7.901, 22.967], [8.441, 5.031, 17.639], [8.6, 3.905, 21.389], [1.599, 1.181, 21.57], [1.59, 9.153, 21.382], [8.601, 2.199, 17.738], [6.847, 9.193, 23.338], [10.15, 7.796, 19.141], [5.1, 9.154, 21.383], [10.349, 3.939, 23.347], [1.517, 8.815, 19.3], [3.345, 1.493, 23.396], [6.848, 5.058, 19.735], [1.771, 4.886, 17.697], [5.09, 3.903, 21.39], [5.094, 2.646, 22.971], [10.387, 1.437, 15.866], [6.845, 3.94, 23.34], [3.364, 6.244, 17.905], [6.703, 6.268, 18.034], [8.601, 1.456, 14.996], [3.383, 5.019, 19.721], [8.593, 6.43, 21.578], [10.347, 0.062, 21.862], [6.845, 1.499, 23.392], [1.595, 7.897, 22.967], [6.845, 0.064, 21.864], [3.347, 6.747, 23.398], [10.344, 9.191, 23.337], [8.596, 1.181, 21.576], [5.138, 2.008, 17.523], [6.839, 2.547, 19.441], [1.597, 2.646, 22.968], [1.595, 3.902, 21.387], [10.507, 6.155, 17.682], [1.033, 8.795, 15.05], [7.946, 3.221, 15.3], [2.873, 8.905, 16.145], [1.771, 2.438, 15.229], [10.402, 5.688, 15.526], [0.498, 9.761, 12.539], [9.914, 8.087, 11.238], [1.645, 2.258, 17.658], [5.134, 4.924, 17.717], [3.208, -0.143, 12.836], [8.36, 5.286, 15.289], [10.354, 4.998, 19.654], [8.993, 9.664, 14.426], [7.086, 8.627, 15.004], [3.115, 6.677, 15.906], [1.663, 6.434, 14.329], [2.992, 0.763, 15.951], [4.97, 1.109, 15.369], [10.166, 7.516, 13.274]]}, "notes_on_the_results": {"known_limit": "Where our DFT code holds a lanthanide's 4f shell in the core, it uses pslibrary's PAW files with an added f projector. That projector was set by agreement with VASP, so a repeat in VASP isn't wholly independent. "}, "run_times": ["melt and quench of 2 cells with the learned potential PET-MAD, 64 runs (164 atoms): 2,412 to 5,199 s each on 4 vCPUs (AMD EPYC, Intel Xeon).", "r²SCAN relaxation in our DFT code, 128 runs (164 atoms): 117 to 1,041 s each on 16 vCPUs (AMD EPYC, Intel Xeon).", "HSE06 single point in our DFT code, 4 runs (164 atoms): 493 to 879 s each on 16 vCPUs (AMD EPYC, Intel Xeon)."]}